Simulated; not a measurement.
{"property": "capture of carriers at a defect's level", "host": "β-Ga₂O₃", "formula": "Ga2O3", "space_group": "C2/m", "defect": "Be on a site of Ga next to Li on a site of Ga", "symbol": "Be_Ga–Li_Ga", "level": "(+1/0)", "lies_on": "site 1 of Ga's 2 kinds (4 O at a mean 1.84 Å in the crystal) and site 1 of Ga's 2 kinds (4 O at a mean 1.84 Å in the crystal)", "series": ["Capture at the levels of Be_Ga–Li_Ga in β-Ga₂O₃", "Capture at the (+1/0) level of Be_Ga in β-Ga₂O₃, alone and with a neighbouring defect", "Capture at the (+1/0) level of Li_Ga in β-Ga₂O₃, alone and with a neighbouring defect"], "method": "Every value is calculated by DFT, and not measured, in our plane-wave PAW DFT code. Each is under its method's name: the screened hybrid HSE06; DD-r²SCAN, which is r²SCAN with a share of 1/ε∞ = 0.265 of unscreened exact exchange; the middle-range hybrid HISS; or plain r²SCAN, whose gap is too narrow. The cell has 170 sites, on r²SCAN's lattice, with one mean-value k-point and smooth cutoffs centred on 510 eV (HSE06 and HISS) and 540 eV (DD-r²SCAN and r²SCAN). Each charge's start came from a search of many sites, shapes and spins in r²SCAN and HSE06, on an earlier build. HSE06 relaxed those starts. To find two states that a downhill path joins, one charge's structure is then given the other charge and relaxed. Each method relaxed both states at those spins, and followed each along the line through the minima, with closed shells kept unpolarised. Lower electronic states were searched for at both minima's structures, and not at the other points. The points take a looser SCF tolerance than the default, which moved a test's energy by under 0.2 meV. Where the carrier leaves its orbital on the defect, the difference of the two curves is extended as a straight line. Levels have Kumagai and Oba's correction (Phys. Rev. B 89, 195205), and count from that method's own band edges. The ions beyond the cell are added, as a second vibration that a point charge displaces, to the relaxation energies, Huang–Rhys factors, light, barriers and cross-sections. Cross-sections follow Alkauskas, Yan and Van de Walle (Phys. Rev. B 90, 075202), on each method's anharmonic curves. All take HSE06's electron–phonon coupling with the bands within 26 meV of the edge, uncorrected for the cell's charge, and a point charge's Sommerfeld factor at HSE06's harmonic mean mass. That analysis is by our own code. There is no spin–orbit coupling, dispersion term, vibrational entropy or narrowing of the gap by vibrations.", "lab_check": {"result": "This kind missed most of the marks that were set before it was compared with measurements. Only its levels passed. The figures are HSE06's, mostly for Si, Ge and GaN, and no gate oxide or silicon nitride was checked.", "levels": "Passed in HSE06 and DD-r²SCAN, and missed in the other two. 55 of 57 were found, and missed by 0.13 eV on average (10% of the gap), and by up to 0.67. DD-r²SCAN's missed by 0.13, HISS's by 0.18 and r²SCAN's by 0.28. Differences within a host missed by 0.14 eV, which is 90% of their mean size, though those over 0.2 eV had the right sign in 93% of pairs. The only three in oxides (Ga₂O₃ and ZnO) were all about 0.4 eV too shallow (34 to 71% of their depth). HSE06's gaps of GaN and AlN are 8% too narrow, and the other hybrids' 5 to 16% too wide. Oxides' gaps may be further off.", "relaxation_energies": "Missed. 20 were too large by 0.17 eV on average (53% of the measured mean), as an offset and not a factor, and the other hybrids' were larger still. In GaN about 0.07 eV of that comes from how the measured ones are defined. Changes within a host were good to 28%, and those over 0.1 eV had the right sign in 96% of pairs. Ten phonon energies were 37% too low, largely as they leave out the ions beyond the cell.", "light": "Missed. All 16 energies were too low, by 0.45 eV on average (17%; DD-r²SCAN's missed by 12% and HISS's by 11%) and by up to 1.3 in ZnO, though changes over 0.2 eV within a host all had the right sign. Ten widths in GaN were within 11% on average, but their order was unreliable.", "cross_sections": "Missed badly. 30 of 44 got a value. The 16 that release under three times their relaxation energy were off by a median factor of 10, and by up to 10⁵. The other 14 were off by a median factor of about 6,000, and by up to 10¹⁰ or more, nearly all too low, as were all 7 at attractive centres.", "barriers": "Missed. The cross-sections' own had a value for only 11, which missed by 0.02 eV on average, or as much as their size. Of the 16 classical barriers on the curves, 8 were under 0.1 eV, and the rest were 0.12 to 2.3 eV. So a high barrier or a small cross-section here doesn't show that the real capture is slow."}, "known_error": "A random sample, of 69 levels of 25 defects, was repeated in HSE06 in a cell about twice as large, at one k-point. In gaps over 2 eV the levels moved by 0.3% of the gap on average, the relaxation energies by 1.5% of their mean and the barriers by 5% of theirs. In narrower gaps those were 1.3%, 7% and 27%, the last mostly in a few cases. Cross-sections typically moved under twofold, but at worst by over 10⁵ (in Ge). By the later, fuller set of those repeats, about one in nine distances between the minima, and one in seven Huang–Rhys factors, moved by 10% or more. Searching 26 crossings in all coordinates changed their barriers by about 20% of their mean, and lowered 5 by over 0.1 eV. In a small cell, VASP's HSE06 repeated 172 sums of the two relaxation energies to 0.3% of their mean in the wider gaps, and to 0.5% in the narrower. In one more it ended in another electronic state, and was 55% higher. A barrier that rests on an extended curve is rough. Searching 61 defects again, with three times the random moves, found a lower state at 7 of their 183 stable charges (4%).", "definitions": "Q is the mass-weighted distance along the straight line from the higher charge's minimum (x = 0) to the lower's (x = 1). A charge's relaxation energy is its energy at the other's structure above its own minimum. Its phonon energy is from the cell's curvature along Q about that minimum, and its Huang–Rhys factor counts the phonons in its relaxation. A barrier on the curves is the least classical energy at which the two states meet, with the carrier at its band's edge. Tunnelling or a crossing off the line can make a real activation energy far lower, and a repulsive centre's field adds to it. Marcus's is (released − λ)²/4λ, for the mean relaxation energy λ, where the two are within twofold. A capture is inverted if it releases more than the final charge's relaxation energy. Light's energies are vertical ones, between the level and that band's edge. They're given where they lie in the gap and both charges keep the carrier on the defect, and don't show that it glows. A width is at half height, for a Gaussian. It takes one vibration along the line for all those in the cell, and so is narrower than they would give wherever soft and stiff ones both take part. A cross-section is for direct capture by many phonons alone, into one final structure, and is the coefficient over √(3kT/m), with the density-of-states mass. It leaves out capture through excited or hydrogen-like states, other vibrations, Auger capture and light, so a real one can be far larger. The carrier is taken to be in its band, though many oxides trap holes by themselves. A host's atom between the sites, with an empty site beside it, has sometimes just swung aside by about 1 Å, with its bonds whole. A small v is a vacancy.", "notes_with_values_in_HSE06_unless_they_name_another_method": ["In this host HSE06 traps a hole with no defect, about 0.24 eV from its band's edge. So a defect binds one only by as much as its level is deeper than that.", "Some of these results are doubtful; see the notes after them."], "band_gap_eV": {"HSE06": 4.21, "DD-r²SCAN": 5.54, "HISS": 5.39, "r²SCAN": 3.02}, "level_above_valence_band_eV": {"HSE06": 1.15, "DD-r²SCAN": 1.97, "HISS": 1.81, "r²SCAN": 0.31}, "distance_between_the_minima_u½Å": {"HSE06": 2.5, "DD-r²SCAN": 2.54, "HISS": 2.62, "r²SCAN": 2.25}, "longest_move_of_an_atom_Å": {"HSE06": 0.19, "DD-r²SCAN": 0.21, "HISS": 0.21, "r²SCAN": 0.16}, "part_of_each_relaxation_energy_from_ions_beyond_the_cell_eV": 0.3, "states": [{"charge": 1, "net_spin_μB": 2, "structure_in_HSE06": "One Be lies on a 4-fold site of Ga, with 3 O at 1.61 to 1.65 Å. One Li lies on a 4-fold site of Ga, with 4 O at 1.82 to 1.99 Å. Those two atoms are 3.43 Å apart. Of the host's other atoms, these have drawn together: O–O from 2.81 to 1.46 Å.", "relaxation_is_a_rough_one_from_an_extended_curve_in": "r²SCAN", "relaxation_energy_eV": {"HSE06": 1.22, "DD-r²SCAN": 1.41, "HISS": 1.48, "r²SCAN": 0.79}, "phonon_energy_meV": {"HSE06": 36, "DD-r²SCAN": 37, "HISS": 37, "r²SCAN": 32}, "Huang_Rhys_factor": {"HSE06": 30.0, "DD-r²SCAN": 34.0, "HISS": 36.0, "r²SCAN": 19.0}}, {"charge": 0, "net_spin_μB": 1, "structure_in_HSE06": "One Be lies on a 4-fold site of Ga, with 3 O at 1.61 to 1.64 Å. One Li lies on a 4-fold site of Ga, with 4 O at 1.85 to 2.10 Å. Those two atoms are 3.63 Å apart. Of the host's other atoms, these have drawn together: O–O from 2.81 to 1.46 Å.", "relaxation_energy_eV": {"HSE06": 1.3, "DD-r²SCAN": 1.44, "HISS": 1.52, "r²SCAN": 0.94}, "phonon_energy_meV": {"HSE06": 41, "DD-r²SCAN": 42, "HISS": 42, "r²SCAN": 38}, "Huang_Rhys_factor": {"HSE06": 28.0, "DD-r²SCAN": 31.0, "HISS": 33.0, "r²SCAN": 21.0}}], "electron_capture": {"reaction": "Be_Ga–Li_Ga(+1) + e⁻ → Be_Ga–Li_Ga(0)", "centre": "attractive", "energy_released_eV": {"HSE06": 3.06, "DD-r²SCAN": 3.57, "HISS": 3.58, "r²SCAN": 2.71}, "barrier_rests_on_an_extended_curve_in": "HSE06, DD-r²SCAN, HISS and r²SCAN", "barrier_on_the_curves_eV": {"HSE06": "0.6 to 0.8, by where the extension begins"}, "Marcus's_barrier_eV": {"HSE06": 0.64, "DD-r²SCAN": 0.81, "HISS": 0.72, "r²SCAN": 0.98}, "emitted_light_eV": {"HSE06": 1.76, "DD-r²SCAN": 2.14, "HISS": 2.07, "r²SCAN": 1.77}, "its_width_at_0_K_eV": {"HSE06": 0.5, "DD-r²SCAN": 0.57, "HISS": 0.6, "r²SCAN": 0.47}, "absorbed_light_that_frees_the_carrier_eV": {"DD-r²SCAN": 4.98, "HISS": 5.06}, "doubts_on_the_cross_section": "The coupling along the line is very weak, as it is where symmetry forbids it, so other vibrations, or a band just past the edge, may carry the capture. An attractive centre often captures much faster through its hydrogen-like states.", "direct_multiphonon_cross_section_at_300_K_cm²": {"DD-r²SCAN": 1e-24, "HISS": 1.3e-23, "r²SCAN": "under 1e-24"}, "its_range_among_the_hybrids_in_decades": 1.1, "in_HSE06": {"coupling_eV_per_u½Å": 0.0028, "coupling_taken_at": "Be_Ga–Li_Ga(0)", "Sommerfeld_factor_at_300_K": 7.7}}, "hole_capture": {"reaction": "Be_Ga–Li_Ga(0) + h⁺ → Be_Ga–Li_Ga(+1)", "centre": "neutral", "energy_released_eV": {"HSE06": 1.15, "DD-r²SCAN": 1.97, "HISS": 1.81, "r²SCAN": 0.31}, "barrier_rests_on_an_extended_curve_in": "DD-r²SCAN, HISS and r²SCAN", "barrier_on_the_curves_eV": {"HSE06": 0.0, "DD-r²SCAN": 0.07, "HISS": 0.02, "r²SCAN": 0.09}, "Marcus's_barrier_eV": {"HSE06": 0.0, "DD-r²SCAN": 0.05, "HISS": 0.02, "r²SCAN": 0.09}, "emitted_light_eV": {"DD-r²SCAN": 0.56, "HISS": 0.33}, "absorbed_light_that_frees_the_carrier_eV": {"HSE06": 2.45, "DD-r²SCAN": 3.41, "HISS": 3.32, "r²SCAN": 1.25}, "direct_multiphonon_cross_section_at_300_K_cm²": {"HSE06": 4.4e-15, "DD-r²SCAN": 8.7e-16, "HISS": 2.7e-15, "r²SCAN": 1.9e-16}, "its_range_among_the_hybrids_in_decades": 0.7, "in_HSE06": {"coupling_eV_per_u½Å": 0.013, "coupling_taken_at": "Be_Ga–Li_Ga(+1)", "Sommerfeld_factor_at_300_K": 1.0, "coefficient_at_300_K_cm³_per_s": 2.7e-08, "cross_section_cm²": {"150 K": 7e-15, "450 K": 3.2e-15}, "its_activation_energy_near_300_K_eV": -0.02}}, "agreement_between_methods": {"the_level_lies": {"in the gap's lower half": "HSE06, DD-r²SCAN, HISS and r²SCAN"}, "the_lower_barrier_on_the_curves_is": {"the hole's": "DD-r²SCAN, HISS and r²SCAN"}, "the_electron's_capture_is": {"inverted": "HSE06, DD-r²SCAN, HISS and r²SCAN"}, "the_hole's_capture_is": {"not inverted": "HSE06 and r²SCAN", "inverted": "DD-r²SCAN and HISS"}, "range_of_λ_among_the_hybrids_as_percent_of_its_mean": 17}, "atoms_in_HSE06": {"orbital_that_takes_the_carrier": "By Löwdin's projections at x = 0.5 and one k-point, which can make like atoms differ, it has 80% on O6 (mostly p), and 2% on the half of the atoms that is furthest from the defect.", "bonds_and_near_distances_that_change_most_Å_from_+1_to_0": ["O6–Ga2 2.043 → 1.860", "Ga3–O6 2.037 → 1.855", "O10–Ga3 2.030 → 2.206", "Ga2–O12 2.006 → 2.161", "Ga1–O11 2.282 → 2.152", "O6–Li1 1.973 → 1.849"], "columns": "atom | place at x = 0, in Å from the defect's middle | move to x = 1, in Å | moments at x = 0 and 1, in μB | Bader charges likewise", "about_those_places": "The cell is periodic, and some of these atoms lie nearer to each other, or to the defect's middle, by their images in the next cell than by these places."}, "curves_in_HSE06": {"columns": "x | Q in u½Å | the cell's energy in eV above its own minimum, of Be_Ga–Li_Ga(+1) | of Be_Ga–Li_Ga(0). Brackets mark a point that the curve leaves out, as one charge's electrons are changing their state there or before it, and a dash one that wasn't obtained.", "points": ["-1.65 | -4.12 | 2.612 | –", "-1.22 | -3.04 | 1.405 | –", "-0.79 | -1.99 | 0.599 | –", "-0.38 | -0.95 | 0.138 | (1.489)", "0.00 | 0.00 | 0.000 | 1.004", "0.25 | 0.63 | 0.061 | 0.613", "0.50 | 1.25 | 0.242 | 0.286", "0.75 | 1.88 | 0.541 | 0.074", "1.00 | 2.50 | 0.926 | 0.000", "1.35 | 3.37 | (1.378) | 0.157", "1.67 | 4.18 | – | 0.619", "1.99 | 4.99 | – | 1.420", "2.31 | 5.79 | – | 2.623"]}, "host_crystal": {"primitive_cell_Å": ["0.0000 3.0398 0.0000", "-1.3888 0.0000 5.6410", "6.1283 -1.5199 0.0022"], "supercell_matrix": [[-2, -2, -1], [-4, 1, 0], [1, -1, -2]], "nearest_image_Å": 12.6, "means_over_directions_in_r²SCAN": {"optical_permittivity": 3.78, "static_permittivity": 11.0, "mean_longitudinal_optical_phonon_meV": 80}, "masses_of_one_band_and_valley_in_HSE06": {"electron": {"density_of_states": 0.27, "harmonic_mean": 0.27}, "hole": {"density_of_states": 3.7, "harmonic_mean": 3.6}}}, "notes_on_the_results": {"notes_with_values_in_HSE06_unless_they_name_another_method": ["In r²SCAN the search's lowest Be_Ga–Li_Ga(0) had a net spin of 3 μB, but that method's values here are at HSE06's spin."]}, "run_times": ["HSE06 relaxation and search for lower electronic states in our DFT code, 3 runs (170 atoms): 28 to 47 s each on one H100.", "HSE06 in our DFT code: both charges' relaxations, the points of both curves, and the searches for lower electronic states (170 atoms): 253 s on one H100.", "HSE06 relaxation of the perfect supercell, and band edges in the primitive cell, in our DFT code (170 atoms): 19 s on one H200.", "HSE06 electron–phonon couplings with the band edges in our DFT code (170 atoms): 224 s on one H100.", "DD-r²SCAN in our DFT code: both charges' relaxations, the points of both curves, and the searches for lower electronic states (170 atoms): 351 s on one H100.", "DD-r²SCAN relaxation of the perfect supercell, and band edges in the primitive cell, in our DFT code (170 atoms): 17 s on one H200.", "HISS in our DFT code: both charges' relaxations, the points of both curves, and the searches for lower electronic states (170 atoms): 331 s on one H100.", "HISS relaxation of the perfect supercell, and band edges in the primitive cell, in our DFT code (170 atoms): 51 s on one H200.", "r²SCAN in our DFT code: both charges' relaxations, the points of both curves, and the searches for lower electronic states (170 atoms): 1,258 s on 32 vCPUs (Intel Xeon 6975P-C).", "r²SCAN relaxation of the perfect supercell, and band edges in the primitive cell, in our DFT code (170 atoms): 20 s on 32 vCPUs (AMD EPYC)."]}